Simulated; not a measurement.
{"formula": "Cs2Li3FeO4", "space_group": "Ibam", "property": "relaxed structure and formation energy", "method": {"name": "r²SCAN+U (U = 2.5 eV on Fe)", "program": "dft", "known_error": "On oxides and halides with a U in our tests, it missed measured formation enthalpies by 0.03 eV per atom and volumes by 1% on average. Its competing phases and elements may have used any of our builds. Put on one zero, their energies agreed within 0.13 meV per atom in nine of ten, but about one magnetic run in fifty ended in another state."}, "notes": ["A learned potential took the relaxation's first steps, and DFT finished it. No distortion of lower symmetry was looked for, except any that an order of spins or orbitals brings, so the crystal may be unstable against one.", "The hull is built from a list of measured and predicted phases of these elements, in the same method. Most of those were relaxed by a learned potential and then loosely by DFT, which in a few left the potential's cell as it was.", "The energies of the metals with a U, and of O₂, F₂ and Cl₂, each have a shift that is fitted to measured formation enthalpies.", "A label such as Li1 counts that element's sites, in the structure's order.", "The formation energy is relative to bcc Cs, bcc Li, Fe's fitted energy and O₂'s fitted energy.", "Our list of phases has no other structure of this formula, so none was compared.", "Its gap is called direct or indirect in the zone of the magnetic cell, which is twice as large as the crystal's primitive cell and folds its bands.", "In our tests on oxides, the gap in r²SCAN with a U missed measured ones by 0.5 eV on average, and was about as often too wide as too narrow.", "r²SCAN+U can choose the wrong magnetic order, or give one to a crystal that really has none."], "structure": {"cell": {"a": 5.04, "b": 10.021, "c": 11.886}, "sites": [["Cs", "8j", 0.2392, 0.1277, 0], ["Li", "4a", 0, 0, 0.25], ["Li", "8g", 0, 0.241, 0.25], ["Fe", "4b", 0.5, 0, 0.25], ["O", "16k", 0.2362, 0.381, 0.1759]], "relaxed_in": "r²SCAN+U (U = 2.5 eV on Fe)", "before_relaxation": {"source": "a guess, made by putting other elements into another crystal's structure, and relaxing or resizing it with learned potentials", "space_group": "Ibam", "cell": {"a": 5.026, "b": 9.995, "c": 11.827}, "sites": [["Cs", "8j", 0.2408, 0.1277, 0], ["Li", "4a", 0, 0, 0.25], ["Li", "8g", 0, 0.241, 0.25], ["Fe", "4b", 0.5, 0, 0.25], ["O", "16k", 0.2362, 0.3809, 0.1759]]}}, "values": {"formation_energy_eV_per_atom": -1.833, "energy_above_hull_meV_per_atom": 0, "band_gap_eV": 2.79, "gap_is_direct": false, "least_direct_gap_eV": 2.81, "density_g_per_cm3": 4.5, "volume_Å3_per_atom": 15.01, "magnetic_order": "antiferromagnetic", "kind_of_order_is_decided_in_this_method": true, "net_moment_μB_per_formula_unit": 0.0, "dimensions_of_bonding": 3, "is_polar": false, "nearest_neighbours_Å": {"Fe–O": 1.9, "Li–O": 1.99, "Cs–O": 3.24}, "neighbours": {"Cs": "8 O (2 at 3.24, 2 at 3.26 and 4 at 3.29 Å) [CsO₈ cube; 2 more O at 3.85 Å]", "Li1": "4 O at 1.99 Å [LiO₄, with angles of 96, 106 and 128°]", "Li2": "4 O (2 at 2.01 and 2 at 2.04 Å) [LiO₄, with angles of 93, 103, 105 and 128°]", "Fe": "4 O at 1.90 Å [FeO₄ tetrahedron, angles 102 to 125°]", "O": "1 Fe at 1.90 Å, 3 Li (1 at 1.99, 1 at 2.01 and 1 at 2.04 Å) and 4 Cs (1 at 3.24, 1 at 3.26 and 2 at 3.29 Å)"}, "shortest_distances_of_other_pairs_Å": {"Li–Li": 2.42, "Li–Fe": 2.52, "Cs–Li": 3.4, "Cs–Fe": 3.49, "Cs–Cs": 3.52}, "lowest_mixture_of_other_formulas": [{"formula": "Cs4Fe2O5", "space_group": "C2/c", "share_of_atoms": 0.55, "formation_energy_eV_per_atom": -1.657, "structure_is_from": "the Materials Project"}, {"formula": "Li2O", "space_group": "Fm-3m", "share_of_atoms": 0.45, "formation_energy_eV_per_atom": -2.031, "structure_is_from": "the Materials Project"}], "energy_above_that_mixture_meV_per_atom": -8}, "notes_on_the_results": {"notes": ["Through its 4 O, Li1 shares edges with 2 Li and 2 Fe, and corners with 4 Li (Li–O–Li 128°). Through its 4 O, Li2 shares edges with 3 Li and 1 Fe, and corners with 2 Li (Li–O–Li 128°) and 2 Fe. Through its 4 O, Fe shares edges with 4 Li, and corners with 4 Li. That count leaves out Cs.", "The relaxed crystal is itself among the listed phases, one built by analogy with a form of Cs₂Li₃GaO₄.", "Occupations of the d shells' natural orbitals, out of 1 for each spin, with U = 2.5 eV on Fe: Fe, majority 1.00, 0.99 × 4 and minority 0.27, 0.21 × 2, 0.15, 0.14."]}, "run_times": {"relaxation_and_ground_state": ["The learned potential PET-OMat, first guess at the structure, which DFT may not use (20 atoms): 10 s on 4 vCPUs (AMD EPYC).", "r²SCAN+U single point, 7 runs (spin-polarised): from 14 s (20 atoms, 45 k-points) to 24 s (20 atoms, 24 k-points, light settings) on 4 vCPUs (Intel Xeon), summing to 2.4 min.", "r²SCAN+U single point, 7 runs (spin-polarised): from 5 s (40 atoms, 12 k-points, light settings) to 15 s (40 atoms, 72 k-points) on 16 vCPUs, summing to 65 s.", "r²SCAN+U relaxation (20 atoms, 45 k-points, spin-polarised, 6 steps): 15 s on 16 vCPUs (Intel Xeon).", "r²SCAN+U single point (20 atoms, 24 k-points, light settings): 10 s on 4 vCPUs (Intel Xeon).", "r²SCAN+U single point with band energies, 2 runs (40 atoms, 72 k-points, spin-polarised): 89 s (bands at 60 k-points) and 2.0 min (bands at 24 k-points) on 16 vCPUs (Intel Xeon).", "Together these used 87 vCPU-minutes."]}}